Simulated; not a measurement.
{"formula": "C12H8O2N4", "space_group": "C2/m", "property": "band gap under pressure", "method": {"name": "r²SCAN+rVV10, from cells of slightly less and more volume with the shape and atoms relaxed, at 0 K", "program": "dft", "known_error": "In our tests of r²SCAN on nine mostly stiff crystals without moments, the gap's dE/d ln V was on average 1.0 eV from the measured one and its dE/dP 7 meV per GPa, though a soft crystal's error per GPa can be many times that."}, "notes": ["Its molecules, chains or layers are only weakly bound to one another, so the modulus, and any slope per GPa, is rough."], "caution": "The crystal's structure or ground state is in some doubt; see the notes after the results.", "structure": {"cell": {"a": 7.933, "b": 6.091, "c": 10.119, "beta": 99.57}, "sites": [["C", "4i", 0.0739, 0, 0.2942], ["C", "4i", 0.2115, 0, 0.4025], ["C", "4i", 0.3188, 0, 0.9754], ["C", "4i", 0.3551, 0, 0.3442], ["C", "4i", 0.3969, 0, 0.1046], ["C", "4i", 0.4116, 0, 0.8636], ["H", "4i", 0.062, 0, 0.704], ["H", "4i", 0.1805, 0, 0.9507], ["H", "4i", 0.2071, 0, 0.5085], ["H", "4i", 0.4892, 0, 0.3839], ["O", "4i", 0.334, 0, 0.748], ["N", "4i", 0.1266, 0, 0.177], ["N", "4i", 0.3013, 0, 0.2079]], "relaxed_in": "r²SCAN+rVV10", "starting_structure": "a measured one from the Crystallography Open Database"}, "values": {"gap_slope_with_pressure_meV_per_GPa": -91.8, "gap_slope_with_log_volume_eV": 1.36, "least_direct_gap_slope_with_log_volume_eV": 1.2, "hydrostatic_bulk_modulus_GPa": 14.8}, "ground_state": {"method": "r²SCAN+rVV10", "program": "dft", "energy_above_hull_meV_per_atom": 347, "band_gap_eV": 1.3, "magnetic_order": "none"}, "notes_on_the_results": {"notes": ["With 2% less and more volume (steps of 0.02 in ln V), and the shape and atoms relaxed, the pressure changes by +0.32 and −0.27 GPa, which is a bulk modulus of 14.8 GPa. Each 1% of volume changes a by 0.16%, b by 0.55% and c by 0.29%, and the angles too.", "The r²SCAN+rVV10 gap changes by −27 meV when squeezed and by +27 meV when stretched, so dE/d ln V is 1.36 eV and dE/dP is −91.8 meV per GPa.", "The least direct gap changes by −24 meV when squeezed and by +24 meV when stretched, so its dE/d ln V is 1.20 eV and its dE/dP is −81.4 meV per GPa.", "The remaining notes are on the crystal's structure and ground state.", "Its volume ends 6% smaller than in the measured structure from which it began. The calculation leaves out thermal and zero-point expansion.", "In our tests on crystals of molecules, so narrow a gap in r²SCAN+rVV10 was typically 25 to 40% narrower than HSE06's, which may itself be too narrow."]}, "run_times": {"this_property": ["r²SCAN+rVV10 relaxation in a fixed cell, 9 runs (26 atoms, 192 k-points): from 13 s (1 step) to 40 s (7 steps) on 16 vCPUs (Intel Xeon), summing to 3.3 min.", "r²SCAN+rVV10 single point with band energies, 3 runs (26 atoms, 42 k-points, bands at 59 k-points): 8 to 10 s each on 16 vCPUs (Intel Xeon), summing to 26 s.", "Together these used 59 vCPU-minutes."]}}